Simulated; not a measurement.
{"formula": "LaTaRu2", "space_group": "P4/mmm", "property": "plasma frequency and Fermi velocity", "method": {"name": "r²SCAN", "program": "The DFT code and BoltzTraP2 26.3.1", "known_error": "In our tests on 28 metals, its plasma frequencies missed the measured ones by 13% in the median and were mostly too high, most of all in the magnets Fe and FeSn, at 1.7 and 2.6 times the measured."}, "notes": ["BoltzTraP2 interpolated the bands from 1650 irreducible k-points. The sums over the Fermi surface are at 300 K, without spin–orbit coupling. The plasma frequency is Drude's, unscreened. All electrons are taken to have one mean free path λ, which isn't calculated. Correlations that make electrons heavier are left out."], "values": {"plasma_frequency_eV": 5.03, "rms_fermi_velocity_1e5_m_per_s": 4.8, "resistivity_times_mean_free_path_1e-16_ohm_m2": 10.7, "lowest_plasma_frequency_eV": 4.77, "highest_plasma_frequency_eV": 5.16, "resistivity_times_mean_free_path_along_best_axis_1e-16_ohm_m2": 9.32, "resistivity_times_mean_free_path_along_worst_axis_1e-16_ohm_m2": 11.5}, "structure": {"cell": {"a": 3.184, "c": 7.375}, "sites": [["La", "1a", 0, 0, 0], ["Ta", "1b", 0, 0, 0.5], ["Ru", "2h", 0.5, 0.5, 0.3001]], "relaxed_in": "r²SCAN", "starting_structure": "a calculated one from the Alexandria database"}, "ground_state": {"method": "r²SCAN", "program": "dft", "energy_above_hull_meV_per_atom": 98, "magnetic_order": "none"}, "notes_on_the_results": {"notes": ["The plasma frequency is 5.16 eV in the ab plane and 4.77 along c, with a root mean square of 5.03. On their own k-mesh, these sums have 0.79 states per eV and atom at the Fermi level.", "The resistivity times λ is 11.5 × 10⁻¹⁶ Ω m² in the ab plane and 9.32 along c, with a harmonic mean of 10.7."]}, "run_times": {"this_property": ["r²SCAN single point with band energies, 6 runs (4 atoms, 576 k-points): from 10 s (bands at 605 k-points) to 38 s (bands at 320 k-points) on 4 vCPUs, summing to 2.5 min.", "r²SCAN single point with band energies (4 atoms, 576 k-points, bands at 1,650 k-points): 9 s on 16 vCPUs (Intel Xeon).", "BoltzTraP2, band interpolation and Boltzmann transport, 4 runs (4 atoms, 6 bands): from 7 s (105 irreducible k-points) to 33 s (1,650 irreducible k-points) on 4 vCPUs (AMD EPYC), summing to 62 s.", "Together these used 16 vCPU-minutes."]}}